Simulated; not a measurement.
{"formula": "CsPb2InBr8", "space_group": "P-1", "property": "orbital make-up of the electronic states", "method": {"name": "r²SCAN+rVV10, with Löwdin's projections of the states", "program": "our DFT code", "known_error": "In our tests on 61 crystals, our DFT code and VASP agreed within 0.05 eV on a centre and 1 point on a share nine times in ten, but another choice of orbitals often changes a share by 10 to 60% of itself, and typically moves a centre by 0.1 eV, or by 0.3 for an early metal's d and 0.7 for a metal's p."}, "notes": ["Our DFT code projects the states on free atoms' orbitals, made orthogonal by Löwdin's method, and our own script averages over energy, so counts and shares are approximate.", "A shell's centre is the mean energy of the middle 80% of its filled states, over all its element's atoms, and its marks are the means around their 10% and 90% points. Its count includes its share of the bonds, so a formally empty shell has one too.", "Energies are from the valence-band top, and states are counted down to −17 eV. A shell may have gaps between its marks, so its centre is a mean and needn't be a level. Weight in a distant band can pull a mark far out, and the centre too.", "The shares of the highest filled and the lowest empty state are means over any states that are degenerate with them. Those within 0.3 eV can differ, since a flatter band nearby can outweigh that state.", "The rest of the states lies in shells that aren't named, such as most elements' outer s, or in no orbital, as between the atoms. Most metals' empty p shells aren't projected on, so their neighbours' counts and shares take in part of that weight.", "The empty d shell of Cs isn't projected on, so the other atoms' shares take in part of that weight.", "These states are calculated without spin–orbit coupling, which would split Br 4p, Cs 5p, In 5p and Pb 6p.", "The remaining notes are on the crystal's structure and ground state.", "Without spin–orbit coupling, the gap in r²SCAN+rVV10 of a halide of Tl or Pb is typically about 10% too narrow."], "structure": {"cell": {"a": 6.919, "b": 7.344, "c": 8.505, "alpha": 91.05, "beta": 73.12, "gamma": 91.56}, "sites": [["Cs", "1a", 0, 0, 0], ["Pb", "2i", 0.4785, 0.4526, 0.2638], ["In", "1f", 0.5, 0, 0.5], ["Br", "2i", 0.2094, 0.7411, 0.5904], ["Br", "2i", 0.2246, 0.548, 0.0515], ["Br", "2i", 0.2357, 0.2564, 0.6368], ["Br", "2i", 0.4132, 0.051, 0.2145]], "relaxed_in": "r²SCAN+rVV10", "starting_structure": "a calculated one from the Alexandria database"}, "values": {"filled_shells": {"Cs 5p": {"electrons_per_atom": 6.0, "centre_eV": -6.7, "lower_mark_eV": -6.8, "upper_mark_eV": -6.6}, "Pb 6s": {"electrons_per_atom": 2.0, "centre_eV": -6.35, "lower_mark_eV": -7.4, "upper_mark_eV": -0.7}, "Pb 6p": {"electrons_per_atom": 1.4, "centre_eV": null, "lower_mark_eV": null, "upper_mark_eV": -1.2}, "In 5s": {"electrons_per_atom": 0.9, "centre_eV": -5.78, "lower_mark_eV": -13.8, "upper_mark_eV": -4.7}, "In 5p": {"electrons_per_atom": 1.5, "centre_eV": null, "lower_mark_eV": null, "upper_mark_eV": -2.1}, "Br 4p": {"electrons_per_atom": 5.4, "centre_eV": -1.45, "lower_mark_eV": -3.2, "upper_mark_eV": -0.5}}, "shares_within_0.3_eV_of_the_valence_band_top_percent": {"Br 4p": 86, "Pb 6s": 11, "Pb 6p": 2, "the rest": 1}, "shares_within_0.3_eV_of_the_conduction_band_bottom_percent": {"In 5s": 45, "Br 4p": 37, "Pb 6p": 8, "the rest": 10}, "shares_of_the_highest_filled_state_percent": {"Br 4p": 88, "Pb 6s": 9, "Pb 6p": 1, "the rest": 1}, "shares_of_the_lowest_empty_state_percent": {"In 5s": 47, "Br 4p": 35, "Pb 6p": 5, "the rest": 13}}, "ground_state": {"method": "r²SCAN+rVV10", "program": "our DFT code", "energy_above_hull_meV_per_atom": 27, "magnetic_order": "none"}, "notes_on_the_results": {"notes": ["Part of Pb 6p lies far down, among the s bands, which pull its lower mark down to −13.3 eV, and can pull its centre too, which comes out at −3.31 eV, so neither is given as a value.", "Part of In 5p lies far down, among the s bands, which pull its lower mark down to −14.0 eV, and can pull its centre too, which comes out at −6.64 eV, so neither is given as a value.", "The highest energy at which Cs 5p holds most of the states is −6.58 eV, and the next band begins 1.40 eV above that."]}, "run_times": {"this_property": ["Our DFT code, r²SCAN+rVV10 single point with density of states (12 atoms, 48 k-points, 504-point k-mesh for the density of states): 62 s on 16 vCPUs (Intel Xeon)."]}}